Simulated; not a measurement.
{"formula": "La2CuZrO6", "space_group": "P2_1/m", "property": "altermagnetism and spin splitting", "method": {"name": "r²SCAN+U (U = 3 eV on Cu)", "program": "dft", "known_error": "Its classing of a given order agreed with a second analysis for all 137 antiferromagnets in our tests, and r²SCAN overstated the largest splitting by 40% in the one metal that we set against photoemission (Yang et al., arXiv:2405.12575)."}, "notes": ["These values belong to the calculated collinear order, which may well not be the real one, and another order would have others.", "The remaining notes are on the crystal's structure and ground state.", "In our tests on ten oxides and oxychlorides of divalent Cu, the gap in r²SCAN with a U missed measured ones by 0.4 eV on average, and was from 1.0 too narrow to 0.4 too wide.", "r²SCAN+U can choose the wrong magnetic order, or give one to a crystal that really has none."], "caution": "Some of these results are doubtful; see the notes after them.", "structure": {"cell": {"a": 7.847, "b": 7.853, "c": 8.632, "beta": 91.67}, "sites": [["La", "2e", 0.2087, 0.25, 0.2394], ["La", "2e", 0.229, 0.25, 0.8049], ["La", "2e", 0.719, 0.25, 0.2292], ["La", "2e", 0.7163, 0.25, 0.7916], ["Cu", "2a", 0, 0, 0], ["Cu", "2b", 0.5, 0, 0], ["Zr", "2c", 0, 0, 0.5], ["Zr", "2d", 0.5, 0, 0.5], ["O", "2e", 0.0826, 0.25, 0.5395], ["O", "2e", 0.4706, 0.25, 0.4133], ["O", "2e", 0.5298, 0.25, 0.0136], ["O", "2e", 0.9692, 0.25, 0.9657], ["O", "4f", 0.0523, 0.5565, 0.7314], ["O", "4f", 0.2486, 0.5533, 0.4289], ["O", "4f", 0.2508, 0.0328, 0.0428], ["O", "4f", 0.4381, 0.0539, 0.7274]], "relaxed_in": "r²SCAN+U (U = 3 eV on Cu)", "starting_structure": "a calculated one from the Materials Project"}, "values": {"is_altermagnet": true, "largest_spin_moment_within_a_sphere_μB": 0.63, "wave_type": "d", "mean_splitting_in_the_top_1_eV_of_filled_states_eV": 0.013, "mean_splitting_in_the_bottom_1_eV_of_empty_states_eV": 0.004, "largest_splitting_in_those_filled_states_eV": 0.098, "is_clearly_below_other_sorts_of_order": false, "best_other_order_less_best_altermagnet_meV_per_magnetic_atom": -0.1}, "ground_state": {"method": "r²SCAN+U", "program": "dft", "energy_above_hull_meV_per_atom": 24, "magnetic_order": "antiferromagnetic"}, "notes_on_the_results": {"notes": ["In the calculated order, spins are opposed in all of the Cu1–Cu2 pairs at 3.92 Å and in all of the Cu1–Cu1 pairs at 3.93 Å. An element's sites are numbered as they come in the structure. The real crystal's pattern can be another.", "It is an altermagnet, of d-wave type. No translation or inversion takes one spin's atoms to the other's, but a twofold screw rotation does. So the two spins' bands are split, with a sign that changes across two surfaces through Γ. Of the orders that were searched, the best that isn't an altermagnet lies within 0.5 meV per Cu of it, which is too close to rank. That compares the best order of each sort on the structure and k-points of the search's rougher runs, and so leaves out what each gains by relaxing. The two oppose about the same shares of the near pairs of spins, so a list of orders by those shares may show them as one. An order that alternates from cell to cell is no altermagnet. For each of the 7 distinct ways to double the cell, the one that is most like this order was also run, with no atom moved from this order's own relaxed structure. The lowest of those, which alternates across the (001) planes, lies within 0.5 meV per Cu of it, which is too close to rank. The energy that is given for the best other order counts the lowest of the doubled cells too.", "The splittings leave out spin–orbit coupling, and are between each band and the same band of the other spin at its k-point. A mean splitting is over a mesh of 251 k-points that is skewed to keep off the planes where symmetry allows no splitting. The largest splitting found in the top 1 eV of the filled states is 0.098 eV, between −0.98 and −0.88 eV from the valence top, at a point near k = (0.37, 0.12, 0.33). Bands are paired in order of energy, which understates a splitting where they cross. Here k is in the reciprocal axes of the conventional cell."]}, "run_times": {"this_property": ["r²SCAN+U single point with band energies (40 atoms, 90 k-points, bands at 125 k-points, spin-polarised): 3.4 min on 16 vCPUs (Intel Xeon).", "r²SCAN+U single point, 8 runs (spin-polarised): from 29 s (40 atoms, 48 k-points) to 5.0 min (80 atoms, 24 k-points) on 16 vCPUs, summing to 20 min.", "Together these used 6.2 vCPU-hours."]}}